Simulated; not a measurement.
{"formula": "BeO", "space_group": "P6_3mc", "property": "relaxed structure and ground state", "method": {"name": "optB86b-vdW", "program": "VASP 6.6.1", "in_general": "The crystal is relaxed with density functional theory in VASP, a plane-wave PAW code, using optB86b-vdW, a nonlocal van der Waals functional, with spin. DFT starts from a learned potential's guess (PET-MAD or PET-OMat) where that lies near the starting structure, and from the starting structure too where the guess goes far. A few collinear magnetic orders are tried wherever a moment survives, and the relaxation keeps the starting symmetry unless such an order lowers it. All this is at 0 K, for perfectly ordered crystals, without zero-point energy, spin–orbit coupling or a Hubbard U. VASP gives the energies, forces and stresses, and our own optimiser moves the atoms and the cell, with the stress corrected for the finite cutoff."}, "values": {"volume_Å3_per_atom": 6.96, "density_g_per_cm3": 2.98, "formation_energy_eV_per_atom": -2.933, "band_gap_eV": 7.62, "least_direct_gap_eV": 7.62, "magnetic_order": "none"}, "structure": {"cell": {"a": 2.705, "c": 4.394}, "sites": [["Be", "2b", "1/3", "2/3", 0], ["O", "2b", "1/3", "2/3", 0.3776]], "relaxed_in": "optB86b-vdW", "starting_structure": "a measured one from the Crystallography Open Database", "before_relaxation": {"space_group": "P6_3mc", "cell": {"a": 2.698, "c": 4.38}, "sites": [["Be", "2b", "1/3", "2/3", 0], ["O", "2b", "1/3", "2/3", 0.378]]}}, "measured": ["Measured at an unlisted temperature: a = 2.698 Å and c = 4.380 Å (Wyckoff, Crystal Structures, volume 1, 1963; COD 9008861). The relaxed volume is 0.8% larger. In the measured cell, the relaxed fractional coordinates put every atom within 0.01 Å of its measured place."], "notes_on_the_results": {"notes": ["Relaxed BeO: space group P6_3mc, 4 atoms in the primitive cell, 6.96 Å³ per atom, 2.98 g/cm³", "Neighbours: Be has 4 O (3 at 1.65 and 1 at 1.66 Å) [BeO₄ tetrahedron]. O has 4 Be (3 at 1.65 and 1 at 1.66 Å). The shortest Be–Be distance is 2.70 Å.", "Formation energy: −2.933 eV per atom, from hcp Be (space group P6_3/mmc) and O₂ molecules.", "Magnetism: no moments survive from a start with parallel spins.", "Band gap (optB86b-vdW): 7.62 eV, direct, at Γ."]}, "run_times": {"this_calculation": ["VASP, optB86b-vdW single point, 2 runs (4 atoms): 12 s (847 k-points) and 20 s (245 k-points, spin-polarised, light settings) on 16 vCPUs (AMD EPYC).", "The learned potential PET-OMat, finite-difference Hessian to precondition DFT's relaxation (4 atoms): 10 s on 4 vCPUs (AMD EPYC).", "VASP, optB86b-vdW relaxation (4 atoms, 245 k-points, 3 steps): 16 s on 16 vCPUs (AMD EPYC).", "VASP, optB86b-vdW single point with band energies (4 atoms, 486 k-points, bands at 177 k-points): 21 s on 16 vCPUs (AMD EPYC).", "Together these used 19 vCPU-minutes."]}}